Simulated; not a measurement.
{"title": "Co-reactant's ligand exchange, on hydroxylated α-Al₂O₃(0001), with 15.3 bridging OH per nm²: first Ti(OiPr)₄ binds at O–H and loses OiPr as iPrOH; and in this step H₂O replaces the grafted group's OiPr with OH, releasing iPrOH", "sort": "co-reactant's ligand exchange", "process": "Steps of this sort occur in a co-reactant's half-cycle of atomic layer deposition. These molecules and this surface are one of many combinations that were calculated for comparison, and need not be a working process.", "equation": "O–Ti(OiPr)₃* + H₂O → O–Ti(OH)(OiPr)₂* + iPrOH", "notation": "A star marks what is bound to the surface. The atoms before a grafted atom count the surface's hydrogens that its ligands have taken, and it may be bonded to more. OiPr is isopropoxo.", "surface": "hydroxylated α-Al₂O₃(0001), with 15.3 bridging OH per nm², carrying the product of O–H* + Ti(OiPr)₄ → O–Ti(OiPr)₃* + iPrOH. Its Ti atom is bonded to one O and two OH of the face's own", "molecules": ["Ti(OiPr)₄, tetraisopropoxotitanium (TTIP)", "H₂O, water", "iPrOH, isopropanol"], "series": [{"series": "on several surfaces: first Ti(OiPr)₄ binds at X–H and loses OiPr as iPrOH; and in this step H₂O replaces the grafted group's OiPr with OH, releasing iPrOH", "what_changes": "the surface", "here": "hydroxylated α-Al₂O₃(0001), with 15.3 bridging OH per nm²"}, {"series": "on hydroxylated α-Al₂O₃(0001), with 15.3 bridging OH per nm²: first TiL₄ binds at O–H and loses L as HL; and in this step H₂O replaces the grafted group's L with OH, releasing HL", "what_changes": "the ligand L", "here": "OiPr"}], "method": {"slab": "The slab was cut from the bulk crystal, with 4 Al–O₃–Al layers, of which the lowest is held. Each outer Al was replaced by three H. Its back is bare and relaxed. The cell has r²SCAN+rVV10's own lattice constants. For this record DFT relaxed all but the 35 held atoms of the slab's 187 (Al₄₉TiC₉H₄₁O₈₇), in a periodic cell of 12.58 by 12.58 Å at 120° (1.37 nm²) that is 25 Å high. Any DFT that went into making the slab beforehand, as for its lattice constants, was done in our DFT code, another plane-wave PAW code.", "dft": "Plane-wave PAW DFT in VASP 6.6.1, with a cutoff of 500 eV, the Γ point alone, Gaussian smearing of 0.01 eV and a dipole correction. Each gas is one molecule in a box, at the same cutoff. The PAW datasets are VASP's Al, C_GW_new, H_GW, O_GW_new and Ti_sv_GW, whose projectors are applied in real space on slabs. Structures were converged on r²SCAN+rVV10's own forces, to 0.03 eV/Å unless a doubt says otherwise, by our optimiser, in which a learned potential only chooses the next point. Each energy is then a single point from a fresh start, with its total moment held at a whole number. Where a closed shell on a slab had orbitals that polarise easily, or a narrow gap, a start with opposed moments was tried too, and a triplet if that won, if the gap was narrow or, in r²SCAN+rVV10, if one atom had filled and empty levels close together. A molecule with a small gap was tried at other total moments. Other methods began from r²SCAN+rVV10's moments, and on a slab kept an open shell's total. The lowest state is given, and that search can miss a lower one. The values in HSE06-D3(BJ), rev-vdW-DF2 and RPBE are such single points on r²SCAN+rVV10's structures, and not those methods' own minima or saddles. RPBE has no dispersion term, so can put a state that dispersion binds, as it does a large adsorbed molecule, far too high. Short launches in RPBE start each run, seed its spins, and print the charges of r²SCAN+rVV10's orbitals, which they then hold still. Their energies and forces, of which VASP can warn, aren't used.", "search": "Paths were searched with the potential PET-MAD (PET-MAD-S 1.6, learned from r²SCAN without spin), with D3(BJ) added. From 12 choices of reacting atoms it relaxed 224 poses with the bonds half made, tried to climb from 32 of them to saddles, and drove the bonds from 20 other starts, and found 38 paths, repeats included. The choices were of these sorts: at the grafted Ti, with the molecule's hydrogen going straight to the OiPr; at the grafted Ti, with the molecule's proton passed on by an OH bonded to two Al; at the grafted Ti, with the molecule's proton passed on by an OH bonded to two Al and one Ti. A second learned potential made 183 further searches for saddles and relaxed 200 poses of the adsorbed gas. 9 of the lowest paths were then tried in DFT. The record gives one that runs downhill from the gas if there is one, and otherwise the lowest, preferring those without side reactions. Each saddle has a negative curvature in DFT, and was followed down on both sides. A lower path, or another reaction altogether, may exist. Any barrier between the gas and the path's start wasn't searched for in DFT.", "zero_point_terms": "They are harmonic, from the vibrations of 14 atoms at and around the reacting bonds, with all the others held. Each is for r²SCAN+rVV10's own states, and needn't suit a method whose value is between others. None is given for a value whose free molecule isn't wholly among those atoms. DFT's are from central differences of 0.03 Å, which soften the turning of an X–H, so that a free H₂'s or HF's reads up to about 200i cm⁻¹. "}, "known_errors": ["This sort of step missed our check against measurements. Against 4 measured apparent activation energies, of silanes with silica's OH and of water with Al–CH₃, with zero-point terms added, r²SCAN+rVV10 was off by 0.27 eV on average (31% of their mean size), and too low in 2. On the same structures the error was 0.26 eV (30%) in HSE06-D3(BJ), 0.28 eV (33%) in rev-vdW-DF2, 0.48 eV (56%) in RPBE. Of 5 differences over 0.3 eV between those cases, r²SCAN+rVV10 had the right sign in 3, and was off by 0.45 eV (55%) on average. One reference was measured in supercritical CO₂, and one is our slope through two measured rates. No barrier of a metal precursor, or on a nitride, was checked. As a rough test of energies, one molecule's ligand exchanges in r²SCAN+rVV10 released this share of a whole cycle's measured heat, which includes the film's condensation: 72% for Al₂O₃. These checks, and any counts of repeated searches, are from calculations in our DFT code, another code. On our DFT code's structures for 81 cases, VASP's barriers and energies differed from that code's by a mean 0.016 eV in r²SCAN+rVV10 (1.4% of their mean size), by 0.009 eV or less in HSE06-D3(BJ) and RPBE (under 1%), and by 0.031 eV in rev-vdW-DF2 (3%). In the 38 quickest of 64 cases that were repeated whole, r²SCAN+rVV10's values differed by a median 0.013 eV (1%). But three of those searches ended with another path or site, and had values up to fourfold, or 1.5 eV, apart.", "In 97 random steps of this kind, searched with one potential, a second search with twice the tries found a path more than 0.1 eV lower, or one with no barrier, in 16, where barriers averaged 0.9 eV. Three slower ones hadn't ended, and neither search can find a mechanism that wasn't among its routes.", "In our DFT code, a finer k-mesh moved barriers and reaction energies by under 0.01 eV on average (under 1%), and by 0.17 eV at most.", "Energies are electronic ones, extrapolated to no smearing, with no zero-point, thermal or entropy terms and no spin–orbit coupling. They hold for this slab and coverage, and the slab's size wasn't varied for this case."], "reacting_bonds": {"site_and_mechanism": "at the grafted Ti, with the molecule's hydrogen going straight to the OiPr", "bonds_to_form": ["H189–O158", "Ti154–O188"], "bonds_to_break": ["O188–H189"], "bonds_free_to_break_or_stay": ["Ti154–O158"]}, "outcome": "One saddle was found on the path. The path's largest rise is from the path's start to the products apart.", "values": [{"quantity": "barrier", "definition": "The energy of the saddle less that of the path's start.", "eV": {"r²SCAN+rVV10": 1.08, "HSE06-D3(BJ)": 1.19, "rev-vdW-DF2": 1.08, "RPBE": 1.24}, "agreement": "The slab's 3 methods with dispersion span 0.11 eV, or 10% of r²SCAN+rVV10's value.", "zero_point_term_to_add_eV": {"r²SCAN+rVV10": -0.07}}, {"quantity": "saddle's energy from the gas", "definition": "The energy of the saddle less that of the reactants apart. It's negative where the saddle lies below the gas's level.", "eV": {"r²SCAN+rVV10": 0.26, "HSE06-D3(BJ)": 0.48, "rev-vdW-DF2": 0.34, "RPBE": 0.98}, "agreement": "The slab's 3 methods with dispersion agree on the sign, and span 0.22 eV, or 85% of r²SCAN+rVV10's value. RPBE, without dispersion, has the same sign as r²SCAN+rVV10.", "zero_point_term_to_add_eV": {"r²SCAN+rVV10": 0.04}}, {"quantity": "reverse barrier", "definition": "The energy of the saddle less that of the path's end.", "eV": {"r²SCAN+rVV10": 0.65, "HSE06-D3(BJ)": 0.79, "rev-vdW-DF2": 0.67, "RPBE": 0.97}, "agreement": "The slab's 3 methods with dispersion span 0.14 eV, or 22% of r²SCAN+rVV10's value.", "zero_point_term_to_add_eV": {"r²SCAN+rVV10": -0.09}}, {"quantity": "largest rise", "definition": "Each method's own largest rise from one state to a later one, between the reactants and the products, among the states that it calculated. In r²SCAN+rVV10 it's from the path's start to the products apart.", "eV": {"r²SCAN+rVV10": 1.14, "HSE06-D3(BJ)": 1.19, "rev-vdW-DF2": 1.08, "RPBE": 1.24}, "agreement": "The slab's 3 methods with dispersion span 0.11 eV, or 10% of r²SCAN+rVV10's value."}, {"quantity": "adsorption energy", "definition": "The energy of the path's start less that of the reactants apart. It's negative where the gas binds, before it reacts. Only places near the reacting sites were searched.", "eV": {"r²SCAN+rVV10": -0.82, "HSE06-D3(BJ)": -0.71, "rev-vdW-DF2": -0.74, "RPBE": -0.25}, "agreement": "The slab's 3 methods with dispersion agree on the sign, and span 0.11 eV, or 13% of r²SCAN+rVV10's value. RPBE, without dispersion, has the same sign as r²SCAN+rVV10.", "zero_point_term_to_add_eV": {"r²SCAN+rVV10": 0.11}}, {"quantity": "reaction energy", "definition": "The energy of the products apart less that of the reactants apart. It's negative where the step releases energy. The surface after was relaxed from this path's end, and may not be in its lowest form.", "eV": {"r²SCAN+rVV10": 0.33, "HSE06-D3(BJ)": 0.35, "rev-vdW-DF2": 0.31, "RPBE": -0.2}, "agreement": "The slab's 3 methods with dispersion agree on the sign, and span 0.04 eV, or 12% of r²SCAN+rVV10's value. RPBE, without dispersion, has the opposite sign to r²SCAN+rVV10."}, {"quantity": "reaction energy to the lowest product found", "definition": "The same equation's energy, to the lowest product of a separate search over sites and conformers, which a learned potential proposed and DFT relaxed. No path to that product was calculated. This case's series take this value. Its route or site, before it relaxed: at the grafted Ti, with the molecule's proton passed on by an OH bonded to two Al and one Ti. In it O121 is bonded to H189, Al107, Al100 and Ti154; Ti154 is bonded to O188, O158, O180, O114, O128 and O121; O188 is bonded to H190 and Ti154; H189 is bonded to O121.", "eV": {"r²SCAN+rVV10": 0.23, "HSE06-D3(BJ)": 0.27, "rev-vdW-DF2": 0.22, "RPBE": -0.3}, "agreement": "The slab's 3 methods with dispersion agree on the sign, and span 0.05 eV, or 22% of r²SCAN+rVV10's value. RPBE, without dispersion, has the opposite sign to r²SCAN+rVV10."}, {"quantity": "reaction energy before anything leaves", "definition": "The energy of the path's end less that of the reactants apart.", "eV": {"r²SCAN+rVV10": -0.39, "HSE06-D3(BJ)": -0.31, "rev-vdW-DF2": -0.33, "RPBE": 0.02}, "agreement": "The slab's 3 methods with dispersion agree on the sign, and span 0.08 eV, or 21% of r²SCAN+rVV10's value.", "zero_point_term_to_add_eV": {"r²SCAN+rVV10": 0.13}}, {"quantity": "desorption energy of what leaves", "definition": "The energy of the products apart less that of the path's end. It includes the surface's relaxation afterwards, and no barrier to it was searched for.", "eV": {"r²SCAN+rVV10": 0.72, "HSE06-D3(BJ)": 0.65, "rev-vdW-DF2": 0.64, "RPBE": -0.22}, "agreement": "The slab's 3 methods with dispersion agree on the sign, and span 0.08 eV, or 11% of r²SCAN+rVV10's value. RPBE, without dispersion, has the opposite sign to r²SCAN+rVV10."}], "rate_constants": {"about": "log₁₀ of rates in s⁻¹ over one saddle at one site, by harmonic transition-state theory. Each takes its method's energies, and r²SCAN+rVV10's quantum vibrations of the atoms that the zero-point terms cover, with those under 50 cm⁻¹ raised to that. The spread is that of the methods with dispersion. It isn't the whole error, since tunnelling, other paths, anharmonic motion and the other atoms' entropy are left out. None is given where a barrier is too low for the theory, or from a molecule that the method binds by under 3kT. They haven't been checked against measurements, and aren't rates of growth or etching.", "tables": [{"of": "From the gas over the saddle. It's for a free site and an ideal gas at 1 Torr, and holds while adsorbed molecules mostly desorb again. None is given where they would mostly fill the site.", "rates": [{"celsius": 100, "log10_per_second": {"r²SCAN+rVV10": -2.0, "HSE06-D3(BJ)": -5.0, "rev-vdW-DF2": -3.0, "RPBE": -11.7}, "spread_in_decades": 3.0}, {"celsius": 200, "log10_per_second": {"r²SCAN+rVV10": -1.2, "HSE06-D3(BJ)": -3.6, "rev-vdW-DF2": -2.1, "RPBE": -8.9}, "spread_in_decades": 2.4}, {"celsius": 300, "log10_per_second": {"r²SCAN+rVV10": -0.7, "HSE06-D3(BJ)": -2.7, "rev-vdW-DF2": -1.4, "RPBE": -7.1}, "spread_in_decades": 2.0}, {"celsius": 400, "log10_per_second": {"r²SCAN+rVV10": -0.4, "HSE06-D3(BJ)": -2.0, "rev-vdW-DF2": -1.0, "RPBE": -5.8}, "spread_in_decades": 1.6}]}, {"of": "From the path's start over the saddle. The molecule can desorb instead, so this doesn't rank gases by how readily they react.", "rates": [{"celsius": 100, "log10_per_second": {"r²SCAN+rVV10": -1.4, "HSE06-D3(BJ)": -2.9, "rev-vdW-DF2": -1.4, "RPBE": -3.5}, "spread_in_decades": 1.5}, {"celsius": 200, "log10_per_second": {"r²SCAN+rVV10": 1.5, "HSE06-D3(BJ)": 0.3, "rev-vdW-DF2": 1.5, "RPBE": -0.2}, "spread_in_decades": 1.2}, {"celsius": 300, "log10_per_second": {"r²SCAN+rVV10": 3.3, "HSE06-D3(BJ)": 2.3, "rev-vdW-DF2": 3.3, "RPBE": null}, "spread_in_decades": 1.0}, {"celsius": 400, "log10_per_second": {"r²SCAN+rVV10": 4.6, "HSE06-D3(BJ)": 3.8, "rev-vdW-DF2": 4.6, "RPBE": null}, "spread_in_decades": 0.8}]}, {"of": "Backwards from the path's end over the saddle. The molecule can desorb instead, so this doesn't rank gases by how readily they react.", "rates": [{"celsius": 100, "log10_per_second": {"r²SCAN+rVV10": 5.0, "HSE06-D3(BJ)": 3.1, "rev-vdW-DF2": 4.8, "RPBE": null}, "spread_in_decades": 1.9}, {"celsius": 200, "log10_per_second": {"r²SCAN+rVV10": 6.7, "HSE06-D3(BJ)": 5.2, "rev-vdW-DF2": 6.5, "RPBE": null}, "spread_in_decades": 1.5}, {"celsius": 300, "log10_per_second": {"r²SCAN+rVV10": 7.7, "HSE06-D3(BJ)": 6.5, "rev-vdW-DF2": 7.6, "RPBE": null}, "spread_in_decades": 1.2}, {"celsius": 400, "log10_per_second": {"r²SCAN+rVV10": 8.5, "HSE06-D3(BJ)": 7.4, "rev-vdW-DF2": 8.4, "RPBE": null}, "spread_in_decades": 1.1}]}]}, "notes": ["HSE06-D3(BJ)'s exact exchange is on VASP's coarser grid (PRECFOCK = Fast). "], "states": {"about": "All of these are r²SCAN+rVV10's, unless a key names another method. An atom's number is its place in the cell, and a bonded neighbour is any atom within about 1.3 times the sum of the covalent radii, which at a saddle can be a mere contact. Energies count from the surface before the step, with any arriving gas far away. An imaginary wavenumber is from DFT's curvature along a direction that the optimiser's model gave, so its size is roughly a lower limit. Stiff vibrations are the harmonic ones above 1300 cm⁻¹, of the atoms around the reacting bonds alone. A slab's gap and edges are those of the whole thin slab at its k-points, surface states and underside included, so they aren't the material's own. Where a molecule has no bound empty level, its LUMO is a state of its box. The dipole is the whole cell's, and is positive where its positive end is on top. Bader's charges are from VASP's smooth valence density, in basins that critic2 found, and in tests lay up to 0.23 e from those of our DFT code (about 6% of Si's, and 10% of H's). ", "in_order": [{"state": "the surface before the step", "is": "a minimum", "lengths_Å": {"Ti154–O158": 1.86}, "stiff_vibrations_per_cm": [1326, 2928, 3475, 3560], "bonded_neighbours_Å": {"Ti154": "O169 1.81, O158 1.86, O180 1.90, O114 1.91, O128 2.23, O121 2.25", "O158": "C156 1.42, Ti154 1.86"}, "bader_charges_e": {"Ti154": 2.31, "O158": -1.17}, "gap_eV": {"r²SCAN+rVV10": 4.29, "HSE06-D3(BJ)": 5.59}, "band_edges_from_the_vacuum_eV": {"r²SCAN+rVV10": {"highest_filled": -5.88, "lowest_empty": -1.59}, "HSE06-D3(BJ)": {"highest_filled": -6.65, "lowest_empty": -1.06}}, "dipole_e_Å": 0.52}, {"state": "the arriving gas", "is": "a molecule of H₂O", "lengths_Å": {"O188–H189": 0.96}, "stiff_vibrations_per_cm": [1629, 3778, 3882], "bonded_neighbours_Å": {"O188": "H189 0.96, H190 0.96", "H189": "O188 0.96"}, "bader_charges_e": {"O188": -1.25, "H189": 0.62}, "homo_lumo_gap_eV": {"r²SCAN+rVV10": 7.19, "HSE06-D3(BJ)": 7.95}}, {"state": "the path's start", "is": "a minimum", "energy_eV": -0.82, "lengths_Å": {"H189–O158": 2.67, "Ti154–O188": 3.72, "O188–H189": 0.97, "Ti154–O158": 1.86}, "stiff_vibrations_per_cm": [1324, 1676, 2941, 3287, 3463, 3525, 3731], "bonded_neighbours_Å": {"Ti154": "O169 1.80, O158 1.86, O180 1.90, O114 1.91, O128 2.23, O121 2.24", "O158": "C156 1.42, Ti154 1.86", "O188": "H189 0.97, H190 0.99", "H189": "O188 0.97"}, "bader_charges_e": {"Ti154": 2.31, "O158": -1.17, "O188": -1.32, "H189": 0.63, "sum over the atoms from the gas": -0.03}, "gap_eV": {"r²SCAN+rVV10": 4.34, "HSE06-D3(BJ)": 5.65}, "dipole_e_Å": 0.46}, {"state": "the saddle", "is": "a saddle", "energy_eV": 0.26, "lengths_Å": {"H189–O158": 1.1, "Ti154–O188": 2.08, "O188–H189": 1.32, "Ti154–O158": 2.31}, "angles_deg": {"O188–H189–O158": 145, "Ti154–O158–H189": 72, "H189–O188–Ti154": 79, "O158–Ti154–O188": 63}, "imaginary_wavenumber_per_cm": 270, "stiff_vibrations_per_cm": [1332, 1433, 1894, 2987, 3534, 3547, 3618], "bonded_neighbours_Å": {"Ti154": "O169 1.82, O180 1.91, O114 1.91, O188 2.08, O121 2.23, O158 2.31, O128 2.39", "O158": "H189 1.10, C156 1.43, Ti154 2.31", "O188": "H190 0.97, Ti154 2.08", "H189": "O158 1.10"}, "bader_charges_e": {"Ti154": 2.31, "O158": -1.24, "O188": -1.26, "H189": 0.65}, "gap_eV": {"r²SCAN+rVV10": 3.84, "HSE06-D3(BJ)": 5.12}, "dipole_e_Å": 0.44}, {"state": "the path's end", "is": "a minimum", "energy_eV": -0.39, "lengths_Å": {"H189–O158": 0.99, "Ti154–O188": 1.9, "O188–H189": 1.66, "Ti154–O158": 4.04}, "stiff_vibrations_per_cm": [1335, 1513, 2924, 3232, 3446, 3475, 3636], "bonded_neighbours_Å": {"Ti154": "O169 1.81, O180 1.87, O188 1.90, O114 1.92, O121 2.19, O128 2.35", "O158": "H189 0.99, C156 1.43", "O188": "H190 0.97, Ti154 1.90", "H189": "O158 0.99"}, "bader_charges_e": {"Ti154": 2.3, "O158": -1.23, "O188": -1.24, "H189": 0.67}, "gap_eV": {"r²SCAN+rVV10": 4.27, "HSE06-D3(BJ)": 5.62}, "dipole_e_Å": 0.36}, {"state": "the surface after the step", "is": "a minimum", "lengths_Å": {"Ti154–O188": 1.88}, "stiff_vibrations_per_cm": [3445, 3518, 3826], "bonded_neighbours_Å": {"Ti154": "O169 1.79, O188 1.88, O114 1.92, O180 1.92, O128 2.19, O121 2.22", "O188": "H190 0.96, Ti154 1.88"}, "bader_charges_e": {"Ti154": 2.32, "O188": -1.24}, "gap_eV": {"r²SCAN+rVV10": 4.0, "HSE06-D3(BJ)": 5.34}, "band_edges_from_the_vacuum_eV": {"r²SCAN+rVV10": {"highest_filled": -5.67, "lowest_empty": -1.67}, "HSE06-D3(BJ)": {"highest_filled": -6.46, "lowest_empty": -1.12}}, "dipole_e_Å": 0.61}, {"state": "the leaving gas", "is": "a molecule of C₃H₈O", "lengths_Å": {"H189–O158": 0.96}, "stiff_vibrations_per_cm": [1335, 1385, 2952, 3783], "bonded_neighbours_Å": {"O158": "H189 0.96, C156 1.43", "H189": "O158 0.96"}, "bader_charges_e": {"O158": -1.18, "H189": 0.61}, "homo_lumo_gap_eV": {"r²SCAN+rVV10": 6.25, "HSE06-D3(BJ)": 6.87}}]}, "structures": {"about": "Positions in Å of the reacting groups and the atoms that hold them, with the vacuum along +z. The slab is periodic in its plane, so two bonded atoms may be printed a cell apart. The minima and saddles are r²SCAN+rVV10's.", "the path's start": "O114 1.61 6.61 12.61; O121 0.70 4.33 12.65; O128 3.20 4.69 12.60; Ti154 1.84 5.52 14.16; C155 5.34 7.14 15.87; C156 4.12 6.24 15.98; C157 3.37 6.46 17.29; O158 3.26 6.49 14.89; H159 5.85 6.99 14.91; H160 5.02 8.19 15.94; H161 6.04 6.94 16.68; H162 4.44 5.18 15.92; H163 3.04 7.50 17.35; H164 2.49 5.81 17.34; H165 4.02 6.24 18.15; O169 0.47 6.04 15.22; O180 2.20 3.84 14.96; O188 1.12 9.08 14.97; H189 1.22 8.18 15.29; H190 1.74 9.11 14.20", "the saddle": "O114 1.60 6.59 12.60; O121 0.71 4.34 12.66; O128 3.19 4.69 12.58; Ti154 1.70 5.58 14.22; C155 5.99 6.46 15.87; C156 4.64 5.74 15.90; C157 3.98 5.84 17.26; O158 3.80 6.30 14.89; H159 6.39 6.50 14.86; H160 5.87 7.49 16.22; H161 6.70 5.96 16.53; H162 4.77 4.68 15.63; H163 3.84 6.89 17.53; H164 3.01 5.35 17.26; H165 4.61 5.37 18.03; O169 0.16 5.46 15.17; O180 2.28 3.92 14.96; O188 1.81 7.47 15.08; H189 3.06 7.06 15.20; H190 1.84 8.12 14.35", "the path's end": "O114 1.55 6.60 12.56; O121 0.71 4.30 12.64; O128 3.19 4.73 12.57; Ti154 1.67 5.54 14.16; C155 6.95 6.67 15.75; C156 5.45 6.54 15.80; C157 4.94 6.34 17.22; O158 4.89 7.74 15.25; H159 7.26 6.94 14.73; H160 7.29 7.45 16.43; H161 7.43 5.73 16.04; H162 5.12 5.69 15.18; H163 5.19 7.21 17.83; H164 3.85 6.21 17.22; H165 5.39 5.45 17.67; O169 0.13 5.50 15.11; O180 2.53 4.12 15.03; O188 2.36 7.10 15.00; H189 3.91 7.61 15.32; H190 2.15 7.86 14.44"}, "run_times": ["search for the lowest product with the learned potential PET-MAD and D3(BJ), 2 runs (190 to 199 atoms): 959 to 1,314 s each on 16 vCPUs (AMD EPYC).", "first guesses at the step's saddles with the learned potential PET-MAD and D3(BJ), 2 runs (190 to 199 atoms): 781 to 1,288 s each on 16 vCPUs (AMD EPYC, Intel Xeon).", "relaxations with a learned potential, and not DFT, 3 runs (178 to 190 atoms): 40 to 82 s each on one shared H100.", "checks of the proposed structures with the learned potential PET-MAD and D3(BJ), 3 runs (190 to 199 atoms): 118 to 449 s each on 8 vCPUs (AMD EPYC).", "r²SCAN+rVV10 relaxation in VASP, with the learned potential PET-MAD choosing the steps, 16 runs (154 to 190 atoms): 415 to 1,947 s each on 32 vCPUs (AMD EPYC, Intel Xeon).", "r²SCAN+rVV10 single point in VASP, after a rough start in RPBE, 19 runs (154 to 190 atoms): 377 to 3,150 s each on 32 vCPUs (AMD EPYC, Intel Xeon).", "r²SCAN+rVV10 relaxation of a molecule in VASP, with the learned potential PET-MAD choosing the steps, 5 runs (3 to 45 atoms): 92 to 8,693 s each on 8 vCPUs (AMD EPYC, Intel Xeon).", "r²SCAN+rVV10 single point of a molecule in VASP, after a rough start in RPBE, 4 runs (3 to 45 atoms): 86 to 756 s each on 8 vCPUs (AMD EPYC, Intel Xeon).", "relaxations with the learned potential PET-MAD and D3(BJ), 2 runs (178 to 187 atoms): 440 to 507 s each on 16 vCPUs (AMD EPYC).", "search for the step's paths with the learned potential PET-MAD and D3(BJ) (190 atoms): 6,763 s on 16 vCPUs (Intel Xeon).", "searches for saddles and their ends with a learned potential, and not DFT, 3 runs (190 atoms): 39 to 666 s each on one shared H100.", "turning groups about their bonds, with no energies: 5 s on 4 vCPUs (Intel Xeon).", "r²SCAN+rVV10 search for saddles and their ends in VASP, with the learned potential PET-MAD choosing the steps (190 atoms): 18,359 s on 32 vCPUs (AMD EPYC).", "rev-vdW-DF2 single point in VASP, after a rough start in RPBE, 6 runs (178 to 190 atoms): 685 to 1,021 s each on 16 vCPUs (AMD EPYC, Intel Xeon).", "RPBE single point in VASP, after a rough start in RPBE, 6 runs (178 to 190 atoms): 508 to 1,014 s each on 16 vCPUs (AMD EPYC, Intel Xeon).", "HSE06-D3(BJ) single point in VASP, after a rough start in RPBE, 6 runs (178 to 190 atoms): 4,477 to 31,851 s each on 32 vCPUs (AMD EPYC, Intel Xeon).", "rev-vdW-DF2 single point of a molecule in VASP, after a rough start in RPBE, 2 runs (3 to 12 atoms): 31 to 68 s each on 8 vCPUs (AMD EPYC).", "RPBE single point of a molecule in VASP, after a rough start in RPBE, 2 runs (3 to 12 atoms): 17 to 36 s each on 8 vCPUs (AMD EPYC).", "HSE06-D3(BJ) single point of a molecule in VASP, after a rough start in RPBE, 2 runs (3 to 12 atoms): 25 to 59 s each on 8 vCPUs (AMD EPYC).", "r²SCAN+rVV10 force constants by finite differences in VASP, 5 runs (178 to 190 atoms): 6,391 to 11,948 s each on 32 vCPUs (AMD EPYC, Intel Xeon).", "r²SCAN+rVV10 force constants by finite differences in VASP, 2 runs (3 to 12 atoms): 363 to 1,402 s each on 8 vCPUs (AMD EPYC)."]}